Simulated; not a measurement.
{"conductor": "Al (fcc)", "boundary": "Σ3 (112)[1-10] symmetric tilt boundary", "disorientation_deg": 60.0, "guest": "H", "series": ["The resistance that guests add to the Σ3 (112)[1-10] symmetric tilt boundary of Al (fcc)", "The resistance that H adds to conductors' grain boundaries"], "method": "Landauer transmission at zero bias between two semi-infinite perfect crystals, from plane-wave PAW DFT in our DFT code, in r²SCAN, PBEsol and LAK (the meta-GGA of Lebeda, Aschebrock and Kümmel), all on one structure. The junction's potential comes from a slab of 61 atoms, with about 15 Å or more of each crystal, k-points that span 38 Å or more, a Gaussian smearing of 0.1 eV and no search for lower electronic states. Each crystal's potential comes from a bulk run of its own. The plane waves fade out smoothly around 510 eV in r²SCAN, 480 eV in PBEsol and 570 eV in LAK. The conductance per area, G, is averaged over the electrons' energies at 300 K, with the atoms at rest, and is summed over 1,962 inequivalent k-points in r²SCAN, which the program refined. With G₁ and G₂ the perfect crystals' ballistic conductances, the specific resistance is 1/G − (1/G₁ + 1/G₂)/2, a formula that takes the arriving electrons' directions to be randomised. 1 fΩ m² is 10⁻¹⁵ Ω m². Those sizes and methods are of the cell with 5.12 guests per nm². The clean boundary has the same cutoffs, in its own repeat.", "structure_found_by": "The clean boundary is flat, ordered and at 0 K. 2,424 trials on interatomic potentials, ranked by the learned potential PET-MAD, proposed its forms. r²SCAN relaxed the best in a periodic bicrystal, whose boundaries are about 13 Å apart, and this is the lowest that ended soundly, or the simplest that ties with it. It was then set between two perfect crystals at r²SCAN's lattice, which were held at the offset of that bicrystal's grains, and r²SCAN relaxed the 20 Å between them again, in a slab with about 7 Å or more of each. At 1.28 guests per nm², a learned potential proposed the guest's sites, r²SCAN relaxed 8 of them, and the lowest sound one was taken. Each denser cell starts from that site in a smaller repeat, with no new search, so it needn't be the lowest form at its coverage, and whether it would form wasn't calculated. Every cell was relaxed as a bicrystal with guests at one of its two boundaries, whose grains could part and slide, and then between perfect crystals as the clean one was. The guests are an ordered array, and not a random one. The dilute guest had no moment over 0.1 μB, so no cell has spin.", "tests": "On 15 ordered grain boundaries in 11 conductors, 25 Å of each crystal in the slab changed the resistance by at most 0.5%. Relaxing a region about 10 Å thicker around each of those boundaries changed its resistance by at most 2%. As a second code, SIESTA with TBtrans repeated 200 of our smaller ordered boundaries in PBEsol, on the same structures and by the same formula. Of those, 95 had a guest, and 183 were drawn at random. It gave no result on 2 more. Our DFT code's whole resistance differed from SIESTA's by a median 1.3%, and by at most 20%. In seven null tests, in which the guest was the host's own atom in a shaken supercell, the resistance came within 1.5% of the clean boundary's, and our margin for a real change is twice that. Without the refined run, what the guests add in the main method moved by a median 0.2% of the clean boundary's resistance, and by at most 3%, in 51 cells of 19 cases. A null test at copper's coherent twin was then 3.6% off, so without that run the margin is 7% at a boundary that reflects under a tenth.", "lab_check": "We found no usable measurement of what a known amount of an impurity adds to a boundary's resistance. On elemental metals' clean boundaries this method missed its lab check, as in earlier studies, since real polycrystals resisted up to several times as much.", "the_dilute_site": {"about": "In r²SCAN, PBEsol and RPBE, on r²SCAN's structures, scaled to each method's lattice, at a fixed length and at 0 K. A negative energy favours the boundary over the guest's lowest site in the bulk. In 20 tests, twice the area moved such an energy by about 0.04 eV on average (3 to 6% of the mean size), and by 0.2 eV at most. The lab check above isn't of these energies.", "sort": "an added atom", "distance_from_the_boundary's_plane_A": 0.48, "segregation_energy_eV": {"r²SCAN": -0.34, "PBEsol": -0.25, "RPBE": -0.26}}, "by_coverage": [{"guests_per_nm2": 1.28, "guests'_spacing_along_their_rows_and_between_those_A": [8.9, 8.7], "doubts": ["Some of these results are doubtful; see the notes after them."], "results": {"r²SCAN": {"specific_resistance_fOhm_m2": 0.348, "conductance_per_fOhm_m2": 0.9488, "perfect_crystal's_ballistic_conductance_per_fOhm_m2": 1.42, "percent_of_channels_reflected": 33.0, "program's_estimate_of_the_k_sum's_error_in_the_conductance_percent": 0.7}, "PBEsol": {"specific_resistance_fOhm_m2": 0.304, "conductance_per_fOhm_m2": 1.027, "perfect_crystal's_ballistic_conductance_per_fOhm_m2": 1.49, "percent_of_channels_reflected": 31.2, "program's_estimate_of_the_k_sum's_error_in_the_conductance_percent": 0.7}, "LAK": {"specific_resistance_fOhm_m2": 0.361, "conductance_per_fOhm_m2": 0.925, "perfect_crystal's_ballistic_conductance_per_fOhm_m2": 1.39, "percent_of_channels_reflected": 33.4, "program's_estimate_of_the_k_sum's_error_in_the_conductance_percent": 0.8}}, "clean_boundary's_specific_resistance_fOhm_m2": {"r²SCAN": 0.339, "PBEsol": 0.296, "LAK": 0.351}, "added_resistance_fOhm_m2": {"r²SCAN": 0.01, "PBEsol": 0.008, "LAK": 0.011}, "added_as_percent_of_the_clean": {"r²SCAN": 3, "PBEsol": 3, "LAK": 3}, "agreement": "The change is within our margin of 3% in some of the methods.", "in_r²SCAN": {"guest's_neighbours_within_1.25_times_its_shortest_bonds_A": {"Al": [1.82, 1.85]}, "widening_over_the_clean_boundary_A": -0.1, "grains'_slide_from_the_start_A": 0.96, "largest_change_in_a_distance_under_3.5_A_from_the_start_A": 1.01, "guest's_Bader_charge_e": "left out, as the program doubted its basins"}, "notes_on_the_results": {"doubts": ["From its start at the searched site the grains slid by 1.0 Å, and neighbours' distances changed by up to 1.0 Å. So the boundary has changed its form, and the added resistance includes that.", "In r²SCAN and PBEsol and LAK this cell or the clean one lacks the second, refined self-consistent run, so their difference is less sure."]}}, {"guests_per_nm2": 2.56, "guests'_spacing_along_their_rows_and_between_those_A": [5.6, 6.9], "doubts": ["Some of these results are doubtful; see the notes after them."], "results": {"r²SCAN": {"specific_resistance_fOhm_m2": 0.396, "conductance_per_fOhm_m2": 0.9068, "perfect_crystal's_ballistic_conductance_per_fOhm_m2": 1.41, "percent_of_channels_reflected": 35.9, "program's_estimate_of_the_k_sum's_error_in_the_conductance_percent": 0.6}, "PBEsol": {"specific_resistance_fOhm_m2": 0.341, "conductance_per_fOhm_m2": 0.9905, "perfect_crystal's_ballistic_conductance_per_fOhm_m2": 1.49, "percent_of_channels_reflected": 33.7, "program's_estimate_of_the_k_sum's_error_in_the_conductance_percent": 0.6}, "LAK": {"specific_resistance_fOhm_m2": 0.412, "conductance_per_fOhm_m2": 0.8821, "perfect_crystal's_ballistic_conductance_per_fOhm_m2": 1.39, "percent_of_channels_reflected": 36.4, "program's_estimate_of_the_k_sum's_error_in_the_conductance_percent": 0.6}}, "clean_boundary's_specific_resistance_fOhm_m2": {"r²SCAN": 0.339, "PBEsol": 0.296, "LAK": 0.351}, "added_resistance_fOhm_m2": {"r²SCAN": 0.057, "PBEsol": 0.045, "LAK": 0.061}, "added_as_percent_of_the_clean": {"r²SCAN": 17, "PBEsol": 15, "LAK": 18}, "agreement": "All 3 methods with a value have it raise the resistance, by 15% to 18%.", "in_r²SCAN": {"guest's_neighbours_within_1.25_times_its_shortest_bonds_A": {"Al": [1.76, 1.89, 1.92]}, "widening_over_the_clean_boundary_A": 0.01, "grains'_slide_from_the_start_A": 0.29, "largest_change_in_a_distance_under_3.5_A_from_the_start_A": 0.37, "guest's_Bader_charge_e": "left out, as the program doubted its basins"}, "notes_on_the_results": {"doubts": ["In r²SCAN and PBEsol and LAK this cell or the clean one lacks the second, refined self-consistent run, so their difference is less sure."]}}, {"guests_per_nm2": 5.12, "guests'_spacing_along_their_rows_and_between_those_A": [2.8, 6.9], "doubts": ["Some of these results are doubtful; see the notes after them."], "results": {"r²SCAN": {"specific_resistance_fOhm_m2": 0.435, "conductance_per_fOhm_m2": 0.8754, "perfect_crystal's_ballistic_conductance_per_fOhm_m2": 1.41, "percent_of_channels_reflected": 38.1, "program's_estimate_of_the_k_sum's_error_in_the_conductance_percent": 0.6}, "PBEsol": {"specific_resistance_fOhm_m2": 0.373, "conductance_per_fOhm_m2": 0.9596, "perfect_crystal's_ballistic_conductance_per_fOhm_m2": 1.49, "percent_of_channels_reflected": 35.8, "program's_estimate_of_the_k_sum's_error_in_the_conductance_percent": 0.7}, "LAK": {"specific_resistance_fOhm_m2": 0.454, "conductance_per_fOhm_m2": 0.8504, "perfect_crystal's_ballistic_conductance_per_fOhm_m2": 1.39, "percent_of_channels_reflected": 38.6, "program's_estimate_of_the_k_sum's_error_in_the_conductance_percent": 0.6}}, "clean_boundary's_specific_resistance_fOhm_m2": {"r²SCAN": 0.339, "PBEsol": 0.296, "LAK": 0.351}, "added_resistance_fOhm_m2": {"r²SCAN": 0.097, "PBEsol": 0.077, "LAK": 0.104}, "added_as_percent_of_the_clean": {"r²SCAN": 29, "PBEsol": 26, "LAK": 30}, "agreement": "All 3 methods with a value have it raise the resistance, by 26% to 30%.", "in_r²SCAN": {"guest's_neighbours_within_1.25_times_its_shortest_bonds_A": {"Al": [1.77, 1.92, 1.92]}, "widening_over_the_clean_boundary_A": 0.01, "grains'_slide_from_the_start_A": 0.38, "largest_change_in_a_distance_under_3.5_A_from_the_start_A": 0.41, "guest's_Bader_charge_e": "left out, as the program doubted its basins"}, "notes_on_the_results": {"doubts": ["From its start at the searched site the grains slid by 0.4 Å, and neighbours' distances changed by up to 0.4 Å. So the boundary has changed its form, and the added resistance includes that.", "In r²SCAN and PBEsol and LAK this cell or the clean one lacks the second, refined self-consistent run, so their difference is less sure."]}}], "the_boundary": {"about": "In r²SCAN, for the clean boundary in the periodic bicrystal. A bond joins atoms within 3.41 Å. An atom is disturbed if its neighbours lie, as a root mean square, over a tenth of the shortest bond from their places in either grain.", "lattice_constants_A": [3.995, 3.995, 3.995], "energy_J_m2": 0.508, "excess_volume_A3_per_A2": 0.34, "repeat's_area_A2": 19.5, "the_boundary's_plane_is": "no mirror or glide plane", "disturbed_atoms_per_nm2": 30.7, "net_bonds_missing_per_nm2": 15.4, "shortest_distances_A": {"bicrystal": {"Al–Al": 2.7}, "bulk": {"Al–Al": 2.82}}}, "structure_at_5.12_guests_per_nm2": {"guest's_place_among_the_atoms_between_counted_from_0": 11, "repeat_in_the_plane_A": [[2.8246, 0.0, 0.0], [0.0, 6.9189, 0.0]], "lower_crystal": {"fills_the_heights_below_A": 3.589, "vectors_A": [[-2.8246, 0.0, 0.0], [0.0, -6.9189, 0.0], [1.4123, -2.3063, 0.8154]], "atoms_A": [["Al", 0.691, 2.597, 6.443]]}, "atoms_between_A": [["Al", 2.103, 2.597, 4.002], ["Al", 0.691, 0.285, 4.812], ["Al", 2.103, 4.9, 5.643], ["Al", 0.691, 2.586, 6.453], ["Al", 2.103, 0.271, 7.269], ["Al", 0.69, 4.879, 8.104], ["Al", 2.103, 2.57, 8.898], ["Al", 0.69, 0.253, 9.728], ["Al", 2.102, 4.87, 10.591], ["Al", 0.689, 2.562, 11.357], ["Al", 2.102, 0.27, 12.186], ["H", 0.689, 3.027, 13.069], ["Al", 0.689, 4.942, 13.109], ["Al", 0.689, 1.512, 14.256], ["Al", 2.101, 3.84, 15.25], ["Al", 0.688, 6.143, 15.923], ["Al", 2.1, 1.504, 16.774], ["Al", 0.688, 3.806, 17.646], ["Al", 2.1, 6.124, 18.416], ["Al", 0.688, 1.503, 19.247], ["Al", 2.1, 3.805, 20.081], ["Al", 0.688, 6.112, 20.875], ["Al", 2.1, 1.494, 21.697], ["Al", 0.687, 3.787, 22.526], ["Al", 2.099, 6.088, 23.326]], "upper_crystal": {"fills_the_heights_above_A": 23.741, "vectors_A": [[2.8246, 0.0, 0.0], [0.0, 6.9189, 0.0], [-1.4123, 2.3063, 0.8154]], "atoms_A": [["Al", 2.099, 3.762, 20.072]]}}, "run_times": ["r²SCAN relaxation between two leads, in our DFT code, 2 runs (42 to 43 atoms): 13 to 21 s each on 16 vCPUs (AMD EPYC).", "r²SCAN relaxation of a bicrystal and its third vector, in our DFT code, 2 runs (128 to 129 atoms): 56 to 184 s each on 32 vCPUs (Intel Xeon).", "r²SCAN relaxation between two leads, in our DFT code, 2 runs (85 to 169 atoms): 81 to 96 s each on 32 vCPUs (AMD EPYC, Intel Xeon).", "r²SCAN transmission in our DFT code, 2 runs (121 to 241 atoms): 931 to 6,408 s each on 32 vCPUs (AMD EPYC, Intel Xeon).", "PBEsol transmission in our DFT code, 2 runs (121 to 241 atoms): 1,520 to 14,466 s each on 32 vCPUs (AMD EPYC, Intel Xeon).", "LAK transmission in our DFT code, 2 runs (121 to 241 atoms): 2,355 to 3,114 s each on 32 vCPUs (AMD EPYC, Intel Xeon).", "r²SCAN transmission in our DFT code, 2 runs (60 to 61 atoms): 444 to 1,379 s each on 16 vCPUs (AMD EPYC, Intel Xeon).", "PBEsol transmission in our DFT code, 2 runs (60 to 61 atoms): 352 to 1,228 s each on 16 vCPUs (AMD EPYC, Intel Xeon).", "LAK transmission in our DFT code, 2 runs (60 to 61 atoms): 1,064 to 1,696 s each on 16 vCPUs (Intel Xeon).", "r²SCAN relaxation of a bicrystal and its third vector, in our DFT code, 4 runs (32 to 65 atoms): 11 to 42 s each on 16 vCPUs (AMD EPYC)."]}